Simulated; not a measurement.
{"formula": "V2CrGa", "space_group": "P4/mmm", "property": "magnetocrystalline anisotropy and orbital moments", "method": {"name": "r²SCAN with spin–orbit coupling, in the projected form, by second variation, summed by tetrahedra", "program": "dft", "known_error": "On 20 ferromagnetic metals in our tests, given their measured structures and orders, it had the measured easy direction for 16 and the anisotropy constant within a factor of two for 10, but another order can reverse its sign. r²SCAN has no unique form for spins that can tilt. On 60 random magnets with small cells, in the DFT code but with smearing, older PAW data and coarser k-meshes, the spin–orbit part in its multicollinear form, which we trust less, differed from the projected form's by a median of 21%, and had the other sign for 6. In the projected form, second variation came within 10% of self-consistent runs for 56 of the 58 of those that had both."}, "notes": ["In the calculated order, spins are opposed in all of the Cr–V pairs at 2.57 Å and in none of the V–V pairs at 2.70 Å. The real crystal's pattern can be another.", "The anisotropy is for 0 K, and includes the dipolar energy. We haven't tested the orbital moments against measurements.", "The remaining notes are on the crystal's structure and ground state.", "r²SCAN puts the magnetic metals Cr, Fe and Co too low in energy beside many of their compounds, so one that has been made can seem unstable, most of all where that element is among its competing phases.", "r²SCAN can give a metal moments that are too large, or that the real one lacks, and can choose the wrong order.", "r²SCAN's large moments on V made several metals' volumes over 5% too large in our tests."], "values": {"anisotropy_constant_MJ_per_m3": -0.41, "anisotropy_energy_meV_per_magnetic_atom": -0.046, "easy_plane_at_right_angles_to": "c", "direction_is_clear_of_the_k_point_error": true, "orbital_moments_μB": {"spins along c": {"V": -0.024, "Cr": -0.005}, "spins along a": {"V": -0.027, "Cr": -0.006}}}, "structure": {"cell": {"a": 3.093, "c": 5.693}, "sites": [["V", "2g", 0, 0, 0.2371], ["Cr", "1c", 0.5, 0.5, 0], ["Ga", "1d", 0.5, 0.5, 0.5]], "relaxed_in": "r²SCAN", "starting_structure": "a calculated one from the Alexandria database"}, "ground_state": {"method": "r²SCAN", "program": "dft", "energy_above_hull_meV_per_atom": 73, "magnetic_order": "antiferromagnetic"}, "notes_on_the_results": {"notes": ["Spin–orbit coupling is added to the collinear state by second variation. In r²SCAN the spin moments within atomic spheres are V ±1.54, Cr ±1.49 μB. The magnetic atoms are taken to be those of V and Cr.", "The spins lie in the plane at right angles to c. Along c they cost 0.046 meV per magnetic atom more, so K = −0.41 MJ/m³, to within about 0.02 from the k-points and how they are summed.", "In meV per magnetic atom, the energy along a less that along c is made of −0.0396 from spin–orbit coupling in second variation with smearing, +0.0000 from removing the smearing and −0.0067 from the dipolar fields between the atoms (without a sample's shape). Half the change in each element's spin–orbit energy is V −0.0359, Cr −0.0123, Ga +0.0087. That splits what two elements cause together equally between them, and would add up to the first part if second order were exact.", "Orbital moments are means over a site's atoms, projected on orthogonalised (Löwdin) atomic orbitals, in second variation, and positive where parallel to the atom's spin.", "The dipolar part is summed over the spin density of the run without spin–orbit coupling. It leaves out each atom's field on itself, taking an atom to be all the points that lie nearest to it. With touching spheres as the atoms, it would be −0.0066 meV per magnetic atom, in place of −0.0067.", "In its projected form, r²SCAN sees the spin density only along the direction that is being tested, so a tilt of the spins away from that direction has no exchange field.", "The finest k-mesh has 3,456 points. The directions' energies are summed on it by tetrahedra, which have no smearing but converge more slowly with the k-mesh. The density, the spin and orbital moments and the elements' shares have a Gaussian smearing of 0.1 eV. The PAW data and the cutoff, of 528 eV, are the defaults of the DFT code.", "The remaining notes are on the crystal's structure and ground state.", "Another structure of this formula, one from OQMD in space group Ama2, lies 26 meV per atom below the crystal."]}, "run_times": {"this_property": ["r²SCAN single point (8 atoms, 432 k-points, spin-polarised): 18 s on 4 vCPUs (Intel Xeon).", "NumPy and SciPy, dipolar sum over the spin density: 3 s on 4 vCPUs (Intel Xeon).", "r²SCAN single point with force-theorem magnetic anisotropy, continued from the converged state (8 atoms, 432 k-points, 3,456-point k-mesh for the non-self-consistent bands, spin-polarised): 3.4 min on 4 vCPUs (Intel Xeon).", "Together these used 15 vCPU-minutes."]}}